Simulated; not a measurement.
{"formula": "TiRh5In4", "space_group": "P4/mmm", "property": "relaxed structure and formation energy", "method": {"name": "r²SCAN", "program": "dft", "known_error": "On alloys and other crystals with few anions or none in our tests, it missed measured formation enthalpies by 0.05 eV per atom and volumes by 1.5% on average. Its competing phases and elements may have used any of our builds. Put on one zero, their energies agreed within 0.13 meV per atom in nine of ten, but about one magnetic run in fifty ended in another state."}, "notes": ["A learned potential took the relaxation's first steps, and DFT finished it. No distortion of lower symmetry was looked for, except any that an order of spins or orbitals brings, so the crystal may be unstable against one.", "The hull is built from a list of measured and predicted phases of these elements, in the same method. Most of those were relaxed by a learned potential and then loosely by DFT, which in a few left the potential's cell as it was.", "In our tests the cohesive energies of 22 transition metals missed by 0.4 eV per atom on average, and a compound carries its elements' errors in proportion.", "The states at the Fermi level are averaged over about 0.1 eV.", "A label such as Rh1 counts that element's sites, in the structure's order.", "The formation energy is relative to ω-Ti (lower in r²SCAN than its usual form), fcc Rh and tetragonal In.", "Our list of phases has no other structure of this formula, so none was compared."], "structure": {"cell": {"a": 3.12, "c": 16.578}, "sites": [["Ti", "1a", 0, 0, 0], ["Rh", "1d", 0.5, 0.5, 0.5], ["Rh", "2h", 0.5, 0.5, 0.0873], ["Rh", "2h", 0.5, 0.5, 0.2957], ["In", "2g", 0, 0, 0.195], ["In", "2g", 0, 0, 0.3983]], "relaxed_in": "r²SCAN", "before_relaxation": {"source": "a calculated one from the Alexandria database", "space_group": "P4/mmm", "cell": {"a": 3.153, "c": 16.677}, "sites": [["Ti", "1a", 0, 0, 0], ["Rh", "1d", 0.5, 0.5, 0.5], ["Rh", "2h", 0.5, 0.5, 0.0869], ["Rh", "2h", 0.5, 0.5, 0.2952], ["In", "2g", 0, 0, 0.1942], ["In", "2g", 0, 0, 0.398]]}}, "values": {"formation_energy_eV_per_atom": -0.607, "energy_above_hull_meV_per_atom": 12, "cohesive_energy_eV_per_atom": 4.75, "band_gap_eV": 0.0, "states_at_fermi_level_per_eV_per_atom": 0.47, "unenhanced_sommerfeld_coefficient_mJ_per_K2_per_mol_of_atoms": 1.11, "density_g_per_cm3": 10.51, "volume_Å3_per_atom": 16.14, "magnetic_order": "none", "dimensions_of_bonding": 3, "is_polar": false, "nearest_neighbours_Å": {"Ti–Rh": 2.64, "Rh–In": 2.77}, "neighbours": {"Ti": "8 Rh at 2.64 Å, 4 Ti at 3.12 Å and 2 In at 3.23 Å", "Rh1": "8 In at 2.78 Å and 4 Rh at 3.12 Å", "Rh2": "4 Ti at 2.64 Å, 4 In at 2.84 Å and 5 Rh (1 at 2.90 and 4 at 3.12 Å)", "Rh3": "8 In (4 at 2.77 and 4 at 2.79 Å) and 4 Rh at 3.12 Å", "In1": "8 Rh (4 at 2.77 and 4 at 2.84 Å), 4 In at 3.12 Å and 1 Ti at 3.23 Å", "In2": "8 Rh (4 at 2.78 and 4 at 2.79 Å) and 4 In at 3.12 Å"}, "lowest_mixture_of_other_formulas": [{"formula": "TiRh6In5", "space_group": "Cmmm", "share_of_atoms": 0.9, "formation_energy_eV_per_atom": -0.602, "structure_is_from": "Alexandria"}, {"formula": "Rh2TiIn", "space_group": "I4/mmm", "share_of_atoms": 0.1, "formation_energy_eV_per_atom": -0.773, "structure_is_from": "OQMD"}], "energy_above_that_mixture_meV_per_atom": 12}, "notes_on_the_results": {"notes": ["The relaxed crystal is itself among the listed phases, one from Alexandria.", "No lower state came from starting with parallel spins."]}, "run_times": {"relaxation_and_ground_state": ["The learned potential PET-MAD, first guess at the structure, which DFT may not use (10 atoms): 12 s on 4 vCPUs (AMD EPYC).", "r²SCAN single point, 5 runs (10 atoms): from 9 s (50 k-points, spin-polarised) to 18 s (256 k-points, spin-polarised, light settings) on 4 vCPUs (AMD EPYC), summing to 69 s.", "r²SCAN relaxation, 2 runs (10 atoms): 12 s (512 k-points, 5 steps) and 14 s (288 k-points, 7 steps) on 16 vCPUs (AMD EPYC).", "r²SCAN single point with band energies (10 atoms, 324 k-points, bands at 162 k-points): 10 s on 16 vCPUs (AMD EPYC).", "Together these used 15 vCPU-minutes."]}}